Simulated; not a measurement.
{"property": "XPS core-level shifts at a defect", "host": "α-quartz SiO₂", "formula": "SiO2", "space_group": "P3_221", "defect": "Mg on a site of Si next to a vacancy of O", "symbol": "Mg_Si–v_O(0)", "charge": 0, "series": ["Core-level shifts of Mg in α-quartz SiO₂", "Core-level shifts of the host's atoms around a guest on a site of Si next to a vacancy of O in α-quartz SiO₂"], "method": "Every value is calculated by DFT, and not measured, in the plane-wave PAW program VASP 6.6.1. The cell has 144 sites, on a lattice from r²SCAN in our DFT code, with one mean-value k-point, a cutoff of 410 eV and the PAW files Mg_GW, O and Si_GW. The start is the lowest state of this charge in an earlier search of many sites, shapes and spins, in r²SCAN and HSE06. Its relaxation is in the meta-GGA r²SCAN, as a closed shell. That state's bonds, charges and core levels are used to choose at most three atoms, within 5.5 Å of the defect. On that structure, r²SCAN, the screened hybrid HSE06 and the GGA PBEsol give each one's binding energy as the difference of two total energies (ΔSCF), without and with a whole core hole. Its electron leaves the cell, the valence electrons relax, and the atoms and the other core electrons are held. The hole has no spin, and there is no spin–orbit coupling. Such an energy holds a constant of the PAW file, so only its shift is given, from a reference in the same supercell. Our own code aligns each cell with the perfect one by its far atoms' core levels, and takes out the potential of a charged defect's images, as Kumagai and Oba's point charges (Phys. Rev. B 89, 195205) in the crystal's calculated static permittivity. Bader charges are from critic2, with the smooth valence density summed in the whole density's basins, so they can differ from all-electron ones. The warm-ups start from neutral atoms' density, which in a charged cell draws a harmless warning from VASP's mixer (BRMIX).", "definitions": "A positive shift is to a higher binding energy. It's that between two peaks of one sample, with one Fermi level, in the limit of few defects. A defect that moves the Fermi level also moves all the peaks together, which isn't counted. A charged defect's own potential is counted, with no screening by free carriers or by a nearby defect of the other sign. The initial-state part is from the Kohn–Sham core level in the ground state, and the screening part is the rest, which is negative where the electrons screen the hole better than at the reference. The final state is the one that an SCF with a closed shell reached, and there are no satellites, widths or intensities. Few atoms lie beside a dilute defect, so a shift doesn't show that its peak could be seen. A small v is a vacancy.", "lab_check": "This method missed its lab check, whose mark was a mean miss of 25%. On 36 shifts of a host's atom with one or two known bonds changed, r²SCAN's mean miss was 0.63 eV, or 56% of the measured shifts' mean size (59% in HSE06 and 52% in PBEsol). Of the 34 that were measured at 0.3 eV or more, it gave 33 the right sign and 1 almost no shift, but it gave the smaller shift of Si–H in silicon the wrong sign. All are lines of O, C, Si, Ge or As, so no metal's line was checked, and none was measured at a lone defect in a bulk crystal. They are of the same bond at a surface, at an interface or in a film, where its strain, screening and charge differ. Our shift was too large in 13 of the 14 where our defect was charged (mostly O–H), and too small in 15 of the 22 where it was neutral. On 6 shifts between two forms of a guest, mostly in heavily doped or implanted samples, r²SCAN's mean miss was 2.55 eV (89%), with every sign right. Most of that miss is from two shifts in SiO₂ between forms of opposite charge, which it made about 2.5 times too large.", "known_error": "In our tests in r²SCAN, a cell about twice as large moved 35 shifts at 16 charged defects by a mean 0.02 eV (1.5% of their mean size) and at most 0.08, and 12 shifts at 6 neutral ones by a mean 0.04 eV (6%) and at most 0.15, at a deep defect in silicon. A cutoff of 600 eV with harder PAW files for the light elements moved 20 shifts by a mean 0.01 eV (0.7%). Like atoms' core levels in the perfect cells differ by up to 0.04 eV, and mostly by under 0.01, so a shift of under 0.1 eV means little. Searching 61 defects again, with three times the random moves, found a lower state at 7 of their 183 stable charges (4%).", "notes": ["In r²SCAN the core levels of the atoms far from Mg_Si–v_O(0) scatter by 0.17 eV, so its alignment is less sure, and any error in that moves all its shifts alike.", "In our test on one pair of gas molecules, the frozen core of this PAW file for Mg made the Mg 2p shift 13% larger than all-electron ΔSCF's in PySCF."], "lines": [{"line": "Mg 2p", "atom": "Mg2", "which": "the defect's own Mg", "neighbours_in_r²SCAN": "3 O at 1.82 to 1.84 Å", "Bader_charge_in_r²SCAN_e": 1.67, "against": "the line of Mg_Si(-2) in the same crystal", "shift_eV": {"r²SCAN": 2.94, "HSE06": 2.95, "PBEsol": 2.9}, "agreement_between_methods": "The three methods agree on the sign. They span 0.05 eV, or 2% of their mean size.", "parts_in_r²SCAN_eV": {"initial_state": 2.77, "screening": 0.17}, "alignment_and_images_included_in_r²SCAN_eV": 1.41, "reference_sites_in_r²SCAN": [{"neighbours": "4 O at 1.89 to 1.90 Å", "Bader_charge_e": 1.66}]}, {"line": "O 1s", "atom": "O7", "which": "the O whose bonds the defect changes most, or one of several such, which is on or near a site of its own, 1.8 Å from the nearest part of the defect", "neighbours_in_r²SCAN": "1 Si at 1.55 Å and 1 Mg at 1.82 Å", "Bader_charge_in_r²SCAN_e": -1.59, "against": "the line of O in the perfect crystal", "shift_eV": {"r²SCAN": -2.57, "HSE06": -2.59, "PBEsol": -2.47}, "agreement_between_methods": "The three methods agree on the sign. They span 0.12 eV, or 5% of their mean size.", "parts_in_r²SCAN_eV": {"initial_state": -2.37, "screening": -0.2}, "alignment_and_images_included_in_r²SCAN_eV": -0.09, "reference_sites_in_r²SCAN": [{"neighbours": "2 Si at 1.61 to 1.62 Å", "Bader_charge_e": -1.62}]}, {"line": "O 1s", "atom": "O6", "which": "of the O at and around the defect, the one with the largest initial-state shift, which is on or near a site of its own, 1.8 Å from the nearest part of the defect", "neighbours_in_r²SCAN": "3 Si at 1.77 to 1.82 Å", "Bader_charge_in_r²SCAN_e": -1.66, "against": "the line of O in the perfect crystal", "shift_eV": {"r²SCAN": 2.48, "HSE06": 2.53, "PBEsol": 2.37}, "agreement_between_methods": "The three methods agree on the sign. They span 0.16 eV, or 7% of their mean size.", "parts_in_r²SCAN_eV": {"initial_state": 2.89, "screening": -0.41}, "alignment_and_images_included_in_r²SCAN_eV": -0.09, "reference_sites_in_r²SCAN": [{"neighbours": "2 Si at 1.61 to 1.62 Å", "Bader_charge_e": -1.62}]}], "structure_in_r²SCAN": {"shape": "One Si lies between the sites, with 4 O at 1.58 to 1.82 Å. One Mg lies on a 4-fold site of Si, with 3 O at 1.82 to 1.84 Å. A 2-fold site of O is empty, 3.04 Å from the Si and 1.80 Å from the Mg. A 4-fold site of Si is empty, 1.43 Å from the Si and 3.25 Å from the Mg. The two empty sites are 1.62 Å apart. Those two atoms are 4.65 Å apart.", "largest_force_eV_per_Å": 0.02, "nearest_and_most_shifted_atoms": {"columns": "atom, x, y and z (Å from the defect's middle), Bader charge (e), and initial-state shift (eV; Mg 2p, O 1s and Si 2p) from its own site in the perfect crystal, or for one of the defect's own atoms from its reference", "rows": ["Si1 -1.301 1.164 -1.447 +3.21 +1.30", "Mg2 1.200 -1.607 1.317 +1.67 +2.77", "O3 -1.668 -0.374 -1.501 -1.60 +0.68", "O4 -1.658 1.807 -0.043 -1.62 +0.85", "O5 0.227 1.351 -1.884 -1.60 +0.83", "O6 -2.205 2.162 -2.669 -1.66 +2.89", "O7 -0.012 -1.927 2.638 -1.59 -2.37", "O8 2.846 -1.136 1.988 -1.58 -2.34", "O9 1.109 -2.458 -0.316 -1.58 -2.27", "Si10 1.026 2.681 -2.382 +3.23 +0.40", "Si11 2.052 -3.668 -0.637 +3.21 -1.17", "O12 -4.320 1.191 -1.554 -1.61 +0.68", "Si13 -1.472 -1.689 -2.467 +3.23 +0.21", "Si14 -3.877 2.553 -2.251 +3.21 +1.24", "Si15 3.637 -1.821 3.152 +3.21 -1.13", "Si16 -1.499 2.825 1.230 +3.23 +0.42", "Si17 -1.368 2.809 -4.117 +3.21 +1.18", "Si18 -1.465 -1.730 3.152 +3.21 -1.25"]}, "references": {"Mg_Si(-2)": "One Mg lies on a 4-fold site of Si, with 4 O at 1.89 to 1.90 Å."}, "primitive_cell_Å": ["4.9192 0.0000 0.0000", "-2.4596 4.2602 0.0000", "0.0000 0.0000 5.4160"], "supercell_matrix": [[-2, 1, 0], [-2, -3, 0], [2, 1, 2]], "nearest_image_Å": 13}, "run_times": ["r²SCAN relaxation in VASP, with core levels and a triplet's single point, 2 runs (143 to 144 atoms): 1,152 to 1,413 s each on 16 vCPUs (AMD EPYC).", "r²SCAN relaxation of the perfect cell in VASP, with core levels and Bader charges (144 atoms): 271 s on 16 vCPUs (Intel Xeon).", "r²SCAN single point in VASP, and its Bader charges in critic2, 3 runs (143 to 144 atoms): 145 to 310 s each on 16 vCPUs (AMD EPYC, Intel Xeon).", "r²SCAN single points without a core hole and with each, in VASP, from a semilocal warm-up, 3 runs (143 to 144 atoms): 248 to 1,087 s each on 16 vCPUs (AMD EPYC).", "HSE06 single point without a core hole, in VASP, from a semilocal warm-up, 3 runs (143 to 144 atoms): 582 to 944 s each on 16 vCPUs (AMD EPYC).", "HSE06 single point with a core hole, in VASP, from a semilocal warm-up, 5 runs (143 to 144 atoms): 606 to 1,044 s each on 16 vCPUs (AMD EPYC).", "PBEsol single points without a core hole and with each, in VASP, from a semilocal warm-up, 3 runs (143 to 144 atoms): 157 to 349 s each on 16 vCPUs (AMD EPYC, Intel Xeon).", "PBEsol single point without a core hole, in VASP, from a semilocal warm-up (144 atoms): 74 s on 16 vCPUs (Intel Xeon)."]}